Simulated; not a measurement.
{"formula": "Ho", "space_group": "P6_3/mmc", "property": "the elastic constants, and the bulk, shear and Young's moduli", "method": {"name": "small strains, starting from the crystal as relaxed in LAK", "program": "VASP 6.6.1", "run_in": "LAK", "as_run": ["VASP strained the relaxed crystal, in LAK."], "in_general": "The cell is strained slightly along each independent direction, its atoms are relaxed, and the elastic constants are read from the stresses, in the ground state's own method and magnetic order. The moduli are Hill's means for a dense polycrystal at 0 K. They say how a perfect crystal gives at first, and nothing of when it yields or breaks. Our DFT code, VASP or ABINIT gives the forces and stresses, and our own scripts fit the constants to them. Outside our DFT code they also relax the atoms, and they correct VASP's stress for its cutoff.", "caveats": ["Our PAW files hold the 4f electrons of Ho in the core, as those of a trivalent ion, so its 4f moments and levels are left out unless a method treats that shell by name."]}, "notes": ["VASP strained the relaxed crystal, in LAK."], "values": {"bulk_modulus_in_GPa": 46, "shear_modulus_in_GPa": 31, "Young's_modulus_in_GPa": 76}, "structure": {"cell": {"a": 3.626, "c": 5.859}, "sites": [["Ho", "2c", "1/3", "2/3", 0.25]], "relaxed_in": "LAK", "starting_structure": "a measured one from the Crystallography Open Database"}, "notes_on_the_results": {"notes": ["Elastic constants in GPa (atoms relaxed under strains of about 2%, x along a and y in the plane of a and b): C₁₁ = 89.8, C₁₂ = 33.2, C₁₃ = 17.3, C₃₃ = 95.3, C₄₄ = 30.3.", "A polycrystal, by Hill's mean: bulk modulus 45.6 GPa, shear modulus 31.3 GPa, Young's modulus 76.4 GPa, Poisson's ratio 0.22."]}, "run_times": {"this_calculation": ["The learned potential PET-OMat, finite-difference Hessian to precondition DFT's relaxation, 5 runs (2 atoms): 1 to 8 s each on 4 vCPUs (AMD EPYC), summing to 19 s.", "VASP, LAK relaxation in a fixed cell for the elastic constants, 3 runs (2 atoms, 7,406 k-points, spin-polarised, 1 step): 2.6 to 3.8 min each on 16 vCPUs (AMD EPYC), summing to 9.2 min.", "VASP, LAK relaxation in a fixed cell for the elastic constants, 2 runs (2 atoms, 7,406 k-points, spin-polarised, 3 steps): 20 to 27 min each on 32 vCPUs (AMD EPYC).", "Together these used 27 vCPU-hours."]}}